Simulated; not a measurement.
{"formula": "Cs2AgSrF6", "space_group": "I4/mmm", "property": "band gap", "method": {"name": "HSE06, without phonons or spin–orbit coupling", "program": "dft", "known_error": "We have no test on such magnets, and in our tests on 44 magnetic insulators of 3d metals HSE06 missed the measured gap by 0.7 eV on average."}, "notes": ["Whether the gap is direct is judged in the zone of the magnetic cell, which is twice as large as the crystal's primitive cell and folds its bands.", "The remaining notes are on the crystal's structure and ground state.", "r²SCAN can choose the wrong magnetic order, or give one to a crystal that really has none."], "structure": {"cell": {"a": 6.616, "c": 8.928}, "sites": [["Cs", "4d", 0, 0.5, 0.25], ["Ag", "2a", 0, 0, 0], ["Sr", "2b", 0, 0, 0.5], ["F", "4e", 0, 0, 0.2316], ["F", "8h", 0.247, 0.247, 0]], "relaxed_in": "r²SCAN", "starting_structure": "a calculated one from the Alexandria database"}, "values": {"band_gap_eV": 2.63, "gap_type": "direct", "least_direct_gap_eV": 2.63, "sizes_of_the_largest_moments_within_atomic_spheres_μB": {"Ag": 0.64, "F": 0.1}}, "ground_state": {"method": "r²SCAN", "program": "dft", "energy_above_hull_meV_per_atom": 57, "band_gap_eV": 0.86, "magnetic_order": "antiferromagnetic"}, "run_times": {"this_property": ["HSE06 single point with band energies (20 atoms, 24 k-points, bands at 7 k-points, spin-polarised): 2.5 min on 16 vCPUs (Intel Xeon)."]}}